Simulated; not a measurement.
{"formula": "Cu5Au2Zn", "space_group": "I4/mmm", "property": "relaxed structure and formation energy", "method": {"name": "r²SCAN", "program": "dft", "known_error": "On alloys and other crystals with few anions or none in our tests, it missed measured formation enthalpies by 0.05 eV per atom and volumes by 1.5% on average. Its competing phases and elements may have used any of our builds. Put on one zero, their energies agreed within 0.13 meV per atom in nine of ten, but about one magnetic run in fifty ended in another state."}, "notes": ["A learned potential took the relaxation's first steps, and DFT finished it. No distortion of lower symmetry was looked for, except any that an order of spins or orbitals brings, so the crystal may be unstable against one.", "The values with spin–orbit coupling rest on a further run, with no atom moved. All the others leave it out.", "The hull is built from a list of measured and predicted phases of these elements, in the same method. Most of those were relaxed by a learned potential and then loosely by DFT, which in a few left the potential's cell as it was.", "In our tests the cohesive energies of 22 transition metals missed by 0.4 eV per atom on average, and a compound carries its elements' errors in proportion.", "The states at the Fermi level are averaged over about 0.1 eV.", "A label such as Cu1 counts that element's sites, in the structure's order.", "The formation energy is relative to fcc Cu, fcc Au and hcp Zn.", "Our list of phases has no other structure of this formula, so none was compared."], "caution": "Some of these results are doubtful; see the notes after them.", "values": {"formation_energy_eV_per_atom": -0.048, "energy_above_hull_meV_per_atom": 35, "cohesive_energy_eV_per_atom": 3.52, "band_gap_eV": 0.0, "states_at_fermi_level_per_eV_per_atom": 0.28, "unenhanced_sommerfeld_coefficient_mJ_per_K2_per_mol_of_atoms": 0.67, "density_g_per_cm3": 12.2, "volume_Å3_per_atom": 13.23, "magnetic_order": "none", "formation_energy_with_spin_orbit_eV_per_atom": -0.055, "band_gap_with_spin_orbit_eV": 0.0, "states_at_fermi_level_with_spin_orbit_per_eV_per_atom": 0.29, "dimensions_of_bonding": 3, "is_polar": false, "nearest_neighbours_Å": {"Cu–Cu": 2.5, "Cu–Zn": 2.5, "Cu–Au": 2.66}, "neighbours": {"Cu1": "8 Cu at 2.50 Å and 2 Au at 2.89 Å", "Cu2": "7 Cu (2 at 2.50, 1 at 2.62 and 4 at 3.02 Å), 2 Zn at 2.50 Å and 4 Au (2 at 2.66 and 2 at 2.67 Å)", "Au": "9 Cu (4 at 2.66, 4 at 2.67 and 1 at 2.89 Å), 1 Zn at 2.92 Å and 4 Au at 3.02 Å", "Zn": "8 Cu at 2.50 Å and 2 Au at 2.92 Å"}, "lowest_mixture_of_other_formulas": [{"formula": "Cu3Au", "space_group": "Pm-3m", "share_of_atoms": 0.5, "formation_energy_eV_per_atom": -0.041, "structure_is_from": "the Materials Project"}, {"formula": "Cu2AuZn", "space_group": "P4/mmm", "share_of_atoms": 0.5, "formation_energy_eV_per_atom": -0.124, "structure_is_from": "Alexandria"}], "energy_above_that_mixture_meV_per_atom": 35}, "structure": {"cell": {"a": 4.265, "c": 11.632}, "sites": [["Cu", "2a", 0, 0, 0], ["Cu", "8g", 0, 0.5, 0.1126], ["Au", "4e", 0, 0, 0.2489], ["Zn", "2b", 0, 0, 0.5]], "relaxed_in": "r²SCAN", "before_relaxation": {"source": "a calculated one from the Alexandria database", "space_group": "I4/mmm", "cell": {"a": 4.019, "c": 13.692}, "sites": [["Cu", "2a", 0, 0, 0], ["Cu", "8g", 0, 0.5, 0.1138], ["Au", "4e", 0, 0, 0.2493], ["Zn", "2b", 0, 0, 0.5]]}}, "notes_on_the_results": {"notes": ["In a separate calculation of its elastic constants at 0 K, a strain lowered the structure's energy, so it came out mechanically unstable. These values are for it undistorted.", "The crystal's relaxation moved far from the starting structure.", "No lower state came from starting with parallel spins."]}, "run_times": {"relaxation_and_ground_state": ["The learned potential PET-MAD, first guess at the structure, which DFT may not use (8 atoms): 18 s on 4 vCPUs (AMD EPYC).", "r²SCAN single point, 5 runs (8 atoms): from 8 s (288 k-points, light settings) to 17 s (864 k-points) on 4 vCPUs (Intel Xeon), summing to 61 s.", "r²SCAN relaxation, 2 runs (8 atoms, 400 k-points): 14 s (2 steps) and 34 s (9 steps) on 4 vCPUs (Intel Xeon).", "r²SCAN single point with band energies (8 atoms, 400 k-points, bands at 184 k-points): 56 s on 4 vCPUs (Intel Xeon).", "r²SCAN single point with density of states (8 atoms, 243 k-points, 1,944-point k-mesh for the density of states): 23 s on 4 vCPUs (Intel Xeon).", "r²SCAN+SOC single point with density of states (8 atoms, 243 k-points, 1,944-point k-mesh for the density of states): 23 s on 16 vCPUs (Intel Xeon).", "Together these used 20 vCPU-minutes."]}}